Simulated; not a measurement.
{"step": "cyclo[CCHCHCHCHCH]* → CHCHCHCHCHC*", "face": "Co(0001)", "about": "Part of a network of reactions for the thermal atomic layer deposition of Co on itself. The slab was cut from the crystal at rev-vdW-DF2's lattice (a = 2.478, c = 4.003 Å), and is 6.0 Å thick, with its lowest 50% of atoms held. It's a magnet in rev-vdW-DF2, with up to 1.7 μB on an atom, and the learned potentials that proposed its structures take no spin. In rev-vdW-DF2's tests of this slab with Cl, CO and an adatom, a finer k-mesh than the energies' moved an energy of adsorption by up to 0.02 eV (1.2%), a wider cell (where the site was the same) by 0.01 eV (0.7%), and more held layers by 0.02 eV (0.9%), where the percentages are of those energies' mean size. r²SCAN+rVV10 makes the clean slab a stronger magnet than rev-vdW-DF2 does (1.80 μB an atom against 1.67), and can stand apart on it: counted from CH₄ and H₂, it puts a C atom 0.67 eV higher, against at most 0.13 on the pure metals without spin.", "method": "Plane-wave PAW DFT in our DFT code. rev-vdW-DF2 made the structures and vibrations, from starts that learned potentials proposed, and r²SCAN+rVV10, optB88-vdW and RPBE are single points on those structures. optB88-vdW is close kin to rev-vdW-DF2, so their agreement shows little, and RPBE has no dispersion, so it binds large fragments too weakly. A star marks what is adsorbed. Each fragment is alone in its cell on a clean face, where a film that grows is crowded and rough. Energies are electronic, with no zero-point energy unless they say so. The slab is Co64, with its lowest 32 atoms held, in a cell of 0.85 nm² by 22.5 Å, with a dipole correction. Its k-mesh is 2×2 shifted for structures and 3×3 shifted for energies, which are extrapolated from a Gaussian smearing of 0.2 eV. Each energy had a search for lower electronic states. rev-vdW-DF2's also tested for a magnet, and the other methods have spin only where it found one. Wavenumbers are with the slab held still, so by the reduced mass the stretch of a bond to one of its atoms is too low, by up to about half where that atom is much the lighter. Reactants and products are each at their lowest found, and apart, from runs that aren't among those timed here. Atoms count as bonded within 1.22 times the sum of their covalent radii plus 0.1 Å, and hollows of different stacking aren't told apart.", "search": "The learned potential PET-MAD began 18 scans and 40 guesses with the bonds half made, and refined the lowest, which it also tried at 24 other places. Another learned potential climbed from 32 copies of the lowest tops. DFT tried 2 of the lowest paths, and a lower one may exist. Moves between sites and conformers are taken to be faster than the step. One calculator jumped between all these structures, which is the likely cause of any warning on its trajectory's energy.", "known_errors": ["Against 15 barriers of small molecules on Ru, Rh, Ir and NiAl, derived from measurements (three are those of functionals that match molecular beams, one of them RPBE), the mean absolute error was 0.41 eV (46% of the mean size) in rev-vdW-DF2, 0.50 (55%) in r²SCAN+rVV10, 0.35 (39%) in optB88-vdW and 0.16 (18%) in RPBE. On average rev-vdW-DF2 put the 7 from the gas 0.56 eV (77%) too low, the 5 splittings on the surface 0.29 eV (31%) too low and the 3 recombinations 0.28 eV (22%) too high. In rev-vdW-DF2, 29 differences between them of over 0.2 eV (0.87 on average) were 58% off, and 86% had the right sign. So rev-vdW-DF2 missed our pass mark (0.2 eV and 25%, with differences under 50% off and 85% right in sign). RPBE met it. Trends between faces are barely tested. No measured case had a halogen, a precursor or a large ligand, or was on Mo or a silicide.", "A random 162 steps were searched again on PET-MAD alone, about three times as hard and from another seed. In rev-vdW-DF2 its top was over 0.1 eV lower (about 14% of a typical barrier) in 24, and that much higher in 11. Only 10 of the lower ones were converged saddles that lead to the products, and those were at most 0.5 eV lower.", "As a test of the program alone, VASP made r²SCAN+rVV10 single points on the same structures for 1099 steps of smaller fragments without spin. Its barriers differed from our DFT code's by a mean 0.004 eV (0.6% of their mean size), and by at most 0.03."], "outcome": "The top is a saddle that was converged on DFT's forces, with a negative curvature along its mode. DFT relaxations from its two sides gave the structures before and after it. Those could stop at 0.05 eV/Å, so either may be a shelf and no true minimum.", "top_above_the_reactants_eV": {"rev-vdW-DF2": 0.7, "r²SCAN+rVV10": 0.86, "optB88-vdW": 0.74, "RPBE": 0.76, "range": "0.16 eV, 21% of their mean size (0.16 eV without RPBE)"}, "reaction_energy_eV": {"rev-vdW-DF2": -0.07, "r²SCAN+rVV10": 0.34, "optB88-vdW": 0.0, "RPBE": 0.1, "range": "0.41 eV, 322% of their mean size (0.41 eV without RPBE)", "signs": "differ"}, "rates": {"about": "By transition-state theory, at kT/h over the highest in free energy of the top and the two sides, with no tunnelling, diffusion or count of equivalent paths. Where two fragments meet, a constant is per site, and is to be multiplied by both coverages. The adsorbate's atoms vibrate harmonically on a rigid slab, with imaginary modes and those under 50 cm⁻¹ raised to that, which understates the entropy of what is loosely bound.", "°C": [200, 300, 400], "forward": {"rev-vdW-DF2_zero_point_change_to_the_top_eV": -0.06, "rev-vdW-DF2_prefactor_over_the_top_at_300_°C_per_s": "3.3e+12", "log10_rate_constant_per_s": {"rev-vdW-DF2": [5.7, 6.9, 7.8], "r²SCAN+rVV10": [4.0, 5.5, 6.6], "optB88-vdW": [5.3, 6.6, 7.5], "RPBE": [5.0, 6.4, 7.3], "range": [1.7, 1.4, 1.2], "range_without_RPBE": [1.7, 1.4, 1.2]}}, "backward": {"rev-vdW-DF2_zero_point_change_to_the_top_eV": -0.01, "rev-vdW-DF2_prefactor_over_the_top_at_300_°C_per_s": "1.4e+13", "log10_rate_constant_per_s": {"rev-vdW-DF2": [5.1, 6.5, 7.6], "r²SCAN+rVV10": [7.7, 8.7, 9.4], "optB88-vdW": [5.3, 6.7, 7.7], "RPBE": [6.2, 7.4, 8.3], "range": [2.6, 2.2, 1.8], "range_without_RPBE": [2.6, 2.2, 1.8]}}}, "in_rev-vdW-DF2": {"apart": {"cyclo[CCHCHCHCHCH]*": "C to 3 Co; C to 1 Co (×5)", "CHCHCHCHCHC*": "C to 3 Co (×2); C to 1 Co (×4)"}, "along_the_path": {"before": {"eV_against_the_top_on_the_structures_mesh": -0.68, "parting_C1–C2_Å": 1.46, "bonded": "C to 3 Co; C to 1 Co (×4)"}, "top": {"eV_against_the_top_on_the_structures_mesh": 0.0, "parting_C1–C2_Å": 1.88, "bonded": "C to 3 Co; C to 2 Co; C to 1 Co (×4)"}, "after": {"eV_against_the_top_on_the_structures_mesh": -0.7, "parting_C1–C2_Å": 2.75, "bonded": "C to 3 Co (×2); C to 1 Co (×4)"}}, "at_the_top": {"bonds_to_the_slab_Å": {"C1–Co(s)": [1.88, 1.96, 2.1], "C2–Co(s)": [1.91, 2.37], "C4–Co(s)": [2.12], "C6–Co(s)": [2.1], "C8–Co(s)": [2.19], "C10–Co(s)": [2.07]}, "own_bonds_Å": {"C1–C2": 1.88, "C2–C4": 1.43, "C4–C6": 1.45, "C6–C8": 1.43, "C1–C10": 1.43, "C8–C10": 1.45}, "bader_charge_e": -0.87, "bader_charges_e": {"C1": -0.43, "C2": -0.25, "C4": -0.11, "C6": -0.11, "C8": -0.12, "C10": -0.09}, "work_function_eV": {"clean": 5.21, "with_it": 4.25}, "d_band_centre_of_the_bonded_atoms_when_clean_eV": -1.39, "moment_of_the_cell_μB": {"clean": 106.89, "with_it": 104.35}, "largest_move_of_a_slab_atom_Å": 0.2, "wavenumbers_cm-1": "364i 92 147 195 236 314 392 448 485 494 535 585 729 751 800 806 844 883 927 971 1071 1112 1149 1188 1313 1331 1379 1381 2924 3014 3020 3040 3045", "structure_Å": "C1 0.00 0.00 1.38; C2 -1.63 0.90 1.62; H3 -2.36 0.24 2.12; C4 -1.53 2.24 2.11; H5 -2.29 2.61 2.81; C6 -0.26 2.93 2.09; H7 -0.23 3.94 2.49; C8 0.97 2.19 2.09; H9 1.86 2.70 2.49; C10 1.03 0.74 2.03; H11 1.80 0.23 2.62; Co(s) 1.51 0.57 0.03; Co(s) 0.24 -1.54 0.19; Co(s) -0.98 0.53 -0.14; Co(s) -2.20 2.66 0.14; Co(s) 0.35 2.79 0.08"}}, "doubts": ["Some of these results are doubtful; see the notes after them."], "notes_on_the_results": {"doubts": ["CHCHCHCHCHC* changes the cell's moment by -4.0 μB in rev-vdW-DF2, but by -2.0 in r²SCAN+rVV10, so their magnetic states may differ."]}, "run_times": ["a search for a fragment's poses with the learned potential PET-MAD (75 atoms): 761 s on 16 vCPUs (Intel Xeon).", "a search for a step's saddles with the learned potential PET-MAD (75 atoms): 1,144 s on 16 vCPUs (Intel Xeon).", "rev-vdW-DF2 search for a saddle and its ends in our DFT code, with the learned potential PET-MAD choosing the steps, 2 runs (75 atoms): 1,213 to 3,726 s each on 16 vCPUs (Intel Xeon).", "rev-vdW-DF2 relaxation of a slab in our DFT code (64 atoms): 82 s on 16 vCPUs (Intel Xeon).", "rev-vdW-DF2 single point on a slab in our DFT code, with a search for lower electronic states, 3 runs (64 to 75 atoms): 138 to 294 s each on 16 vCPUs (AMD EPYC, Intel Xeon).", "r²SCAN+rVV10 single point on a slab in our DFT code, with a search for lower electronic states, 2 runs (64 to 75 atoms): 241 to 895 s each on 16 vCPUs (AMD EPYC, Intel Xeon).", "optB88-vdW single point on a slab in our DFT code, with a search for lower electronic states, 2 runs (64 to 75 atoms): 277 to 391 s each on 16 vCPUs (Intel Xeon).", "RPBE single point on a slab in our DFT code, with a search for lower electronic states, 2 runs (64 to 75 atoms): 124 to 144 s each on 16 vCPUs (AMD EPYC).", "searches for saddles and their ends with a learned potential, and not DFT (75 atoms): 16 s on one shared H100.", "rev-vdW-DF2 force constants of an adsorbate by finite differences in our DFT code, 2 runs (75 atoms): 898 to 1,442 s each on 16 vCPUs (AMD EPYC, Intel Xeon)."]}